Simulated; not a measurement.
{"formula": "C13H10Cl5NO", "space_group": "P-1", "property": "Bader charges", "method": {"name": "r²SCAN+rVV10, with Bader's analysis of the density", "program": "our DFT code", "known_error": "In our tests on over 100 crystals, our DFT code's and VASP's mean charges of an element differed by 0.01 e in the median, and by about 0.3 e at most, in perchlorates, where our DFT code's match a calculation with all the electrons."}, "notes": ["Sites are numbered by element in the order of the structure's list, and are given only where an element's atoms differ by 0.05 e or more.", "A Bader charge is not an oxidation state: in a salt it's usually smaller, and in an alloy it also counts how the atoms share the space.", "Our own script averages the atoms' charges, and gives any maximum of the density on a bond between two like atoms of a non-metal or metalloid to those atoms.", "The remaining notes are on the crystal's structure and ground state.", "In a crystal of molecules, the gap in r²SCAN+rVV10 was typically 35 to 45% narrower than by G₀W₀ in our tests."], "values": {"mean_charges_e": {"C": 0.19, "H": 0.11, "O": -1.23, "N": -1.34, "Cl": -0.19}, "charges_of_unlike_sites_e": {"C1": -0.01, "C2": 0.53, "C3": -0.03, "C4": 0.0, "C5": -0.04, "C6": 0.16, "C7": 0.15, "C8": 0.13, "C9": 0.53, "C10": 0.75, "C11": 0.15, "C12": 0.13, "C13": -0.02, "H1": 0.03, "H2": 0.07, "H3": 0.03, "H4": 0.07, "H5": 0.08, "H6": 0.64, "H7": 0.03, "H8": 0.03, "H9": 0.06, "H10": 0.03}, "mean_basin_volumes_Å3": {"C": 9.4, "H": 6.0, "O": 16.5, "N": 14.6, "Cl": 27.8}}, "structure": {"cell": {"a": 7.001, "b": 8.354, "c": 12.767, "alpha": 94.16, "beta": 102.3, "gamma": 100.81}, "sites": [["C", "2i", 0.0078, 0.3075, 0.4394], ["C", "2i", 0.0356, 0.1805, 0.6028], ["C", "2i", 0.0952, 0.409, 0.3631], ["C", "2i", 0.1276, 0.276, 0.5356], ["C", "2i", 0.1956, 0.7619, 0.5828], ["C", "2i", 0.1961, 0.8524, 0.0125], ["C", "2i", 0.2332, 0.9848, 0.954], ["C", "2i", 0.229, 0.8781, 0.1248], ["C", "2i", 0.2722, 0.858, 0.5114], ["C", "2i", 0.296, 0.0363, 0.1814], ["C", "2i", 0.3058, 0.1429, 0.0085], ["C", "2i", 0.338, 0.1674, 0.1207], ["C", "2i", 0.348, 0.343, 0.5659], ["H", "2i", -0.0214, 0.4327, 0.2982], ["H", "2i", 0.1239, 0.158, 0.679], ["H", "2i", 0.1875, 0.526, 0.4047], ["H", "2i", 0.1921, 0.3448, 0.3268], ["H", "2i", 0.2957, 0.7419, 0.6557], ["H", "2i", 0.2558, 0.9822, 0.3282], ["H", "2i", 0.3814, 0.4771, 0.581], ["H", "2i", 0.4194, 0.2953, 0.6382], ["H", "2i", 0.4303, 0.9121, 0.5296], ["H", "2i", 0.4172, 0.3113, 0.5002], ["O", "2i", 0.3275, 0.0683, 0.2877], ["N", "2i", 0.1598, 0.8865, 0.419], ["Cl", "2i", 0.11, 0.6584, 0.9465], ["Cl", "2i", 0.1931, 0.9516, 0.8161], ["Cl", "2i", 0.1936, 0.7134, 0.1967], ["Cl", "2i", 0.3537, 0.3061, 0.9375], ["Cl", "2i", 0.4337, 0.3611, 0.1883]], "relaxed_in": "r²SCAN+rVV10", "starting_structure": "a measured one from the Crystallography Open Database"}, "ground_state": {"method": "r²SCAN+rVV10", "program": "our DFT code", "energy_above_hull_meV_per_atom": 269, "magnetic_order": "none"}, "run_times": {"this_property": ["Our DFT code, r²SCAN+rVV10 single point with Bader charges (60 atoms, 72 k-points): 29 s on 16 vCPUs (AMD EPYC)."]}}